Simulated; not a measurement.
{"material": "ZrO2 with Y on 6.25% of the cation sites and Ta on 6.25% of the cation sites, stress-free", "series": ["Fluorite oxides with 2 Y on cation sites and 2 Ta on cation sites, in a cell of 32 formula units, stress-free: the host changes", "ZrO2 with 2 X on cation sites and 2 Ta on cation sites, in a cell of 32 formula units, stress-free: the element X changes", "ZrO2 with 2 Y on cation sites and 2 X on cation sites, in a cell of 32 formula units, stress-free: the element X changes", "ZrO2 with n Y on cation sites and n Ta on cation sites, in a cell of 32 formula units, stress-free: the number n changes"], "method": "Plane-wave PAW DFT in our DFT code, with static nuclei, in a neutral periodic cell of 32 formula units, Zr28Y2Ta2O64. Structures were searched with the learned potential PET-MAD, which also proposed the steps, and relaxed on r²SCAN+rVV10's forces at the k-point (¼, ¼, ¼). Values in r²SCAN, PBEsol and LDA are each relaxed again in that functional, on its own lattice, and HSE06's are single points on the r²SCAN+rVV10 structures. Energies, gaps and charges are taken on four k-points that include Γ, after a search for lower electronic states, which also tries spin in the main method, and in the others if the gap is narrow. A gap is between the last filled and the first empty level there, a defect's included. The smooth cutoff is centred at 570 eV, or 510 eV in HSE06. The cell's edges are free and its angles held. The polar phase's long axis is a, its polar and spacer layers alternate along b, and its polar axis is c. Space groups are those of the pure oxides. The starting state was tested for a plateau by relaxing its atoms further, towards 0.001 eV/Å, and then its cell if they moved, and any fall of over 0.5 meV per formula unit was kept. The reversed states and any minimum on a route weren't tested so. The cations are in one fixed quasi-random arrangement. Coordinations are Hoppe's effective ones, with their weighted bond lengths. The dopants' and vacancies' sites aren't searched again in the reversed state, so it can differ in energy. Uniform reversal is a climbing elastic band on which the rows of anions along c are held in step, as is the ions' net shift along a and b. The atoms are otherwise free. A barrier is its top over the starting state. That top wasn't tested for a second unstable direction, so a lower way may lie beside it. The polarisation is half the charge that a reversal moves along c, by Berry phases. Those phases, and the images' and the reversed state's energies, are at (¼, ¼, ¼). The steepest slope is the field along c at which the band's own path would run downhill throughout. Nothing is relaxed in a field, so it only estimates the intrinsic coercive field. Real films switch by nuclei and moving walls, at lower fields. The free path holds no atoms, and its barrier depends on the cell's size. It was searched with PET-MAD, on which its way between the saddles rests. The other methods have only the saddle that is highest in the main one.", "known_errors": ["The checks against measurements give mean differences, for r²SCAN+rVV10 unless another method is named. Our marks were set beforehand. A value's is in brackets, and changes between compositions or stresses have to be within 50% of their size, with 80% going the right way.", "The polarisation by the tetragonal route, against spontaneous ones inferred from Y-doped HfO2 films: 12% off on 3 values (mark 20%). This met our marks.", "That polarisation, against √3 times the remanent one of (111) HfO2 films with Ce, Y or Zr: 2.1 times as large on 5 values (mark 20%); the changes are 46% off; 2 of 2 go the right way. This missed our marks. A remanent value counts only the part of a film that is polar and switches.", "The steepest slope of a uniform reversal's energy against its polarisation, on the route where it's least, against the coercive fields along c of (111) HfO2 films with Ce, Y or Zr: 7.7 times as large on 5 values (mark 50%). This missed our marks. Films switch by nuclei and moving walls.", "Barriers have no measured values. Other dopants weren't checked, nor the effects of vacancies or strain.", "VASP's r²SCAN+rVV10 differs by 4% on 22 barriers (of 74 meV per formula unit on average).", "In undoped crystals, on 24 barriers (of 106 meV per formula unit on average), the differences from the RPA are 5% for r²SCAN+rVV10, 7% for r²SCAN, 5% for PBEsol, 9% for LDA and 12% for HSE06.", "The free path is searched twice, the second time harder, and the lower sound one is kept. ", "Our DFT code warns that the Berry phases' mesh is coarse, but 2×2×4 k-points changed 15 polarisations by 0.3% at most.", "Another quasi-random arrangement of the dopants changed 48 uniform barriers by 11% on average, and 37 meV per formula unit at most."], "doubts": ["Some of these results are doubtful; see the notes after them."], "starting_state": {"r²SCAN+rVV10": {"a_b_c_A": [5.274, 5.069, 5.09], "volume_per_cation_site_A3": 34.02, "by_element": {"Y": {"coordination": 6.8, "bond_A": 2.262, "bader_charge_e": 2.25}, "Zr": {"coordination": 6.7, "bond_A": 2.146, "bader_charge_e": 2.69}, "Ta": {"coordination": 6.5, "bond_A": 2.045, "bader_charge_e": 3.04}, "O": {"coordination": 3.4, "bond_A": 2.141, "bader_charge_e": -1.34}}, "mean_anion_shifts_from_fluorite_A": {"tetragonal_along_a": 0.356, "polar_along_c": 0.285, "antipolar_along_c": 0.278}}, "gap_eV": {"r²SCAN+rVV10": 4.15, "HSE06": 5.27}}, "uniform_reversal": {"by the tetragonal structure": {"motion": "The threefold oxygens go back through their fluorite sites, and the same layers end polar.", "barrier_meV_per_formula_unit": {"r²SCAN+rVV10": 35.4, "r²SCAN": 33.7, "PBEsol": 35.2, "LDA": 32.9, "HSE06": 34.4}, "polarisation_uC_per_cm2": {"r²SCAN+rVV10": 52.9, "r²SCAN": 50.8, "PBEsol": 53.7, "LDA": 55.8}, "steepest_slope_as_a_field_there_and_back_MV_per_cm": {"r²SCAN+rVV10": [9.6, 9.8], "r²SCAN": [8.8, 9.1], "PBEsol": [9.7, 9.9], "LDA": [9.5, 9.9]}, "reversed_state's_energy_meV_per_formula_unit": {"r²SCAN+rVV10": -3.5, "r²SCAN": -3.6, "PBEsol": -3.4, "LDA": -3.4}, "r²SCAN+rVV10": {"band": "It began as a straight one by the undistorted tetragonal structure, since a band by way of the relaxed tetragonal minimum was higher.", "anions'_mean_travel_against_the_cations_A": 0.569, "effective_charge_of_an_anion_over_that_travel_e": -1.97, "images": {"charge_switched_uC_per_cm2": [0.0, 7.2, 14.0, 21.2, 28.6, 39.5, 52.9, 66.7, 77.5, 84.8, 91.9, 98.7, 105.9], "energy_meV_per_formula_unit": [0.0, 6.1, 19.2, 31.3, 35.3, 28.5, 20.4, 26.6, 32.9, 28.7, 16.1, 2.7, -3.5], "largest_force_left_eV_per_A": 0.04}}, "top": {"r²SCAN+rVV10": {"a_b_c_A": [5.25, 5.099, 5.098], "volume_per_cation_site_A3": 34.11, "by_element": {"Y": {"coordination": 7.2, "bond_A": 2.287, "bader_charge_e": 2.26}, "Zr": {"coordination": 6.3, "bond_A": 2.137, "bader_charge_e": 2.69}, "Ta": {"coordination": 5.4, "bond_A": 1.991, "bader_charge_e": 3.02}, "O": {"coordination": 3.1, "bond_A": 2.132, "bader_charge_e": -1.34}}, "mean_anion_shifts_from_fluorite_A": {"tetragonal_along_a": 0.304, "polar_along_c": 0.123, "antipolar_along_c": 0.093}}, "gap_eV": {"r²SCAN+rVV10": 4.36, "HSE06": 5.5}}}, "with the layers changing roles": {"motion": "The spacer layers turn polar as the polar ones turn into spacers. Halfway is the Pbcn structure, or the tetragonal one where the antipolar shift vanishes.", "barrier_meV_per_formula_unit": {"r²SCAN+rVV10": 97.4, "r²SCAN": 66.0, "PBEsol": 96.1, "HSE06": 47.1}, "HSE06_along_the_band": {"about": "The r²SCAN+rVV10 top is image 5, where the start is 0. HSE06 was run on each inner image whose r²SCAN+rVV10 energy over the start is positive and exceeds 80% of HSE06's at that top, and its highest counts as its top. Its own path wasn't relaxed.", "energy_by_image_meV_per_formula_unit": {"2": 28.4, "3": 46.2, "4": 47.1, "5": 34.5, "6": 35.0, "7": 35.3, "8": 46.0, "9": 45.9, "10": 27.9}}, "another_way": "In r²SCAN+rVV10 this band keeps an antipolar shift halfway, as the Pbcn structure does. A second band to the same state, begun by the tetragonal structure, has a barrier of 36.0 meV per formula unit. So this route's other values aren't for the lowest way to that state.", "polarisation_uC_per_cm2": {"r²SCAN+rVV10": 53.2, "r²SCAN": 51.1, "PBEsol": 53.9, "LDA": 56.0}, "steepest_slope_as_a_field_there_and_back_MV_per_cm": {"r²SCAN+rVV10": [13.3, 14.4], "r²SCAN": [10.2, 11.2], "PBEsol": [13.0, 14.6]}, "reversed_state's_energy_meV_per_formula_unit": {"r²SCAN+rVV10": -1.9, "r²SCAN": -1.9, "PBEsol": -1.7, "LDA": -1.6}, "no_field": "In LDA the band takes another way, or is too irregular for one.", "antipolar_shift_near_halfway_A": {"r²SCAN+rVV10": 0.34, "r²SCAN": 0.37, "PBEsol": 0.34, "LDA": 0.01}, "r²SCAN+rVV10": {"anions'_mean_travel_against_the_cations_A": 0.572, "effective_charge_of_an_anion_over_that_travel_e": -1.97, "images": {"charge_switched_uC_per_cm2": [0.0, 10.8, 23.8, 35.9, 46.5, 54.4, 53.6, 53.5, 60.5, 71.4, 83.1, 95.7, 106.4], "energy_meV_per_formula_unit": [0.0, 12.1, 43.9, 75.8, 93.6, 97.5, 96.9, 96.9, 93.5, 76.5, 44.4, 10.3, -1.9], "largest_force_left_eV_per_A": 0.03}}, "top": {"r²SCAN+rVV10": {"a_b_c_A": [5.654, 5.018, 5.199], "volume_per_cation_site_A3": 36.88, "by_element": {"Y": {"coordination": 5.8, "bond_A": 2.226, "bader_charge_e": 2.26}, "Zr": {"coordination": 5.7, "bond_A": 2.094, "bader_charge_e": 2.7}, "Ta": {"coordination": 5.6, "bond_A": 1.984, "bader_charge_e": 3.04}, "O": {"coordination": 2.8, "bond_A": 2.09, "bader_charge_e": -1.35}}, "mean_anion_shifts_from_fluorite_A": {"tetragonal_along_a": 0.541, "polar_along_c": -0.008, "antipolar_along_c": 0.347}}, "gap_eV": {"r²SCAN+rVV10": 4.66, "HSE06": 5.81}}}, "across the cation planes": {"motion": "The threefold oxygens go on through a plane of cations, by the Pbcm structure. That moves charge the opposite way to the other two routes.", "barrier_meV_per_formula_unit": {"r²SCAN+rVV10": 126.5, "r²SCAN": 138.7, "PBEsol": 131.6, "LDA": 128.8, "HSE06": 159.7}, "polarisation_uC_per_cm2": {"r²SCAN+rVV10": 66.8, "r²SCAN": 68.3, "PBEsol": 66.6, "LDA": 66.4}, "steepest_slope_as_a_field_there_and_back_MV_per_cm": {"r²SCAN+rVV10": [13.8, 13.9], "r²SCAN": [14.7, 14.8], "PBEsol": [14.6, 14.8], "LDA": [14.6, 14.9]}, "reversed_state's_energy_meV_per_formula_unit": {"r²SCAN+rVV10": -0.2, "r²SCAN": -0.2, "PBEsol": -0.3, "LDA": -0.3}, "r²SCAN+rVV10": {"anions'_mean_travel_against_the_cations_A": 0.702, "effective_charge_of_an_anion_over_that_travel_e": -2.02, "images": {"charge_switched_uC_per_cm2": [0.0, 8.6, 19.1, 32.5, 48.7, 66.5, 84.5, 100.6, 113.8, 124.7, 133.5], "energy_meV_per_formula_unit": [0.0, 8.2, 33.1, 72.3, 110.7, 126.4, 110.7, 73.3, 34.6, 8.3, -0.2], "largest_force_left_eV_per_A": 0.04}}, "top": {"r²SCAN+rVV10": {"a_b_c_A": [5.296, 5.016, 5.0], "volume_per_cation_site_A3": 33.2, "by_element": {"Y": {"coordination": 6.6, "bond_A": 2.27, "bader_charge_e": 2.24}, "Zr": {"coordination": 6.2, "bond_A": 2.13, "bader_charge_e": 2.67}, "Ta": {"coordination": 5.8, "bond_A": 1.998, "bader_charge_e": 3.01}, "O": {"coordination": 3.0, "bond_A": 2.112, "bader_charge_e": -1.33}}, "mean_anion_shifts_from_fluorite_A": {"tetragonal_along_a": 0.369, "polar_along_c": 0.623, "antipolar_along_c": 0.623}}, "gap_eV": {"r²SCAN+rVV10": 4.2, "HSE06": 5.24}}}}, "easiest_uniform_route": {"r²SCAN+rVV10": "by the tetragonal structure or with the layers changing roles (within 2 meV)", "note": "r²SCAN+rVV10 counts the second band with the layers changing roles. The other methods have only the first bands."}, "lowest_free_path_found": {"search": "PET-MAD relaxed 14 paths, towards 3 reversed states. The one that was kept, by its r²SCAN+rVV10 top, began as the route with the layers changing roles, taken as a moving front. It has 2 high summits in PET-MAD, of which r²SCAN+rVV10 refined 1. No path began from the second, lower band with the layers changing roles, which might have led to a lower one.", "barrier_meV_per_formula_unit": {"r²SCAN+rVV10": 31.6, "r²SCAN": 30.3, "PBEsol": 31.7, "LDA": 28.5, "HSE06": 30.7}, "r²SCAN+rVV10": {"barrier_eV_per_cell": 1.01, "barrier_over_the_lowest_uniform_one": 0.89, "rows_of_oxygen_at_the_top": {"under a fifth of the way": 8, "on their way": 8, "over four fifths of the way": 0}}, "top": {"r²SCAN+rVV10": {"a_b_c_A": [5.247, 5.096, 5.101], "volume_per_cation_site_A3": 34.1, "by_element": {"Y": {"coordination": 7.2, "bond_A": 2.29, "bader_charge_e": 2.26}, "Zr": {"coordination": 6.4, "bond_A": 2.14, "bader_charge_e": 2.69}, "Ta": {"coordination": 5.4, "bond_A": 1.991, "bader_charge_e": 3.02}, "O": {"coordination": 3.2, "bond_A": 2.134, "bader_charge_e": -1.34}}, "mean_anion_shifts_from_fluorite_A": {"tetragonal_along_a": 0.304, "polar_along_c": 0.128, "antipolar_along_c": 0.099}}, "gap_eV": {"r²SCAN+rVV10": 4.31, "HSE06": 5.44}}}, "changes": {"from": "ZrO2, stress-free", "the barrier to uniform reversal by the tetragonal structure, in meV per formula unit": {"r²SCAN+rVV10": -6.8, "r²SCAN": -7.1, "PBEsol": -6.3, "LDA": -6.1, "HSE06": -6.7, "methods_agree_on_the_sign": "yes"}, "the barrier to uniform reversal with the layers changing roles, in meV per formula unit": {"r²SCAN+rVV10": -11.7, "r²SCAN": -13.2, "PBEsol": -11.9, "HSE06": -12.4, "methods_agree_on_the_sign": "yes among these, but there is no value in LDA", "note": "The other case's record lists a doubt on this."}, "the barrier to uniform reversal across the cation planes, in meV per formula unit": {"r²SCAN+rVV10": -2.6, "r²SCAN": -3.7, "PBEsol": -3.2, "LDA": -1.9, "HSE06": -4.1, "methods_agree_on_the_sign": "too close to tell"}, "the barrier on the lowest free path found, in meV per formula unit": {"r²SCAN+rVV10": -10.6, "r²SCAN": -10.5, "PBEsol": -9.9, "LDA": -9.8, "HSE06": -10.2, "methods_agree_on_the_sign": "yes", "note": "The two paths lead to different reversed states, by different routes, which the methods can rank differently. The two paths differ in kind, as only one has its rows in step at its top."}, "the polarisation that reverses by the tetragonal structure, in μC/cm²": {"r²SCAN+rVV10": -0.8, "r²SCAN": -0.9, "PBEsol": -0.8, "LDA": -0.6, "methods_agree_on_the_sign": "yes"}, "the polarisation that reverses across the cation planes, in μC/cm²": {"r²SCAN+rVV10": 0.3, "r²SCAN": 0.5, "PBEsol": 0.4, "LDA": 0.3, "methods_agree_on_the_sign": "too close to tell"}}, "r²SCAN+rVV10_structure_at_the_top_by_the_tetragonal_structure": {"cell_A": [[10.5, 0.0, 0.0], [0.0, 10.198, 0.0], [0.0, 0.0, 10.195]], "fractional_positions": {"Y": "0.0058 0.0028 0.0148; 0.5064 0.4948 0.5141", "Zr": "0.0081 0.0056 0.5101; 0.9919 0.2500 0.2615; 0.9976 0.2470 0.7604; 0.0024 0.5044 0.0105; 0.0072 0.5032 0.5116; 0.9943 0.7494 0.2624; 0.9905 0.7478 0.7613; 0.2434 0.0053 0.2571; 0.2416 0.0029 0.7584; 0.2588 0.2424 0.0039; 0.2592 0.2463 0.5084; 0.2419 0.5021 0.7611; 0.2592 0.7511 0.0124; 0.2552 0.7460 0.5083; 0.5079 0.0029 0.0131; 0.5061 0.0003 0.5086; 0.4980 0.2462 0.2632; 0.4950 0.2423 0.7599; 0.5052 0.5057 0.0095; 0.5002 0.7464 0.2597; 0.7451 0.0073 0.2618; 0.7499 0.0007 0.7653; 0.7571 0.2487 0.0109; 0.7575 0.2468 0.5173; 0.7411 0.5049 0.2602; 0.7463 0.5009 0.7613; 0.7578 0.7541 0.0122; 0.7564 0.7429 0.5083", "Ta": "0.2400 0.5033 0.2566; 0.4896 0.7446 0.7569", "O": "0.1469 0.1401 0.1425; 0.1052 0.1381 0.3894; 0.1471 0.1291 0.6353; 0.1152 0.1411 0.8846; 0.0830 0.3998 0.1653; 0.1681 0.3952 0.3983; 0.0960 0.3822 0.6489; 0.1615 0.3919 0.9086; 0.1543 0.6275 0.1413; 0.1033 0.6341 0.3879; 0.1463 0.6296 0.6375; 0.0993 0.6348 0.8909; 0.1043 0.8774 0.1622; 0.1657 0.8936 0.4119; 0.0845 0.8882 0.6583; 0.1667 0.8853 0.9037; 0.3951 0.1289 0.1358; 0.3552 0.1024 0.3921; 0.3959 0.1178 0.6369; 0.3585 0.1078 0.8888; 0.3280 0.3763 0.1558; 0.4068 0.3438 0.4042; 0.3439 0.3662 0.6548; 0.4130 0.3566 0.9083; 0.3968 0.6226 0.1394; 0.3439 0.6066 0.3816; 0.3949 0.6270 0.6454; 0.3508 0.6147 0.8899; 0.3511 0.8757 0.1463; 0.4152 0.8476 0.4110; 0.3363 0.8590 0.6592; 0.4206 0.8522 0.9006; 0.6441 0.1311 0.1384; 0.6036 0.1291 0.3884; 0.6472 0.1181 0.6367; 0.6051 0.1407 0.8927; 0.5811 0.3911 0.1591; 0.6654 0.3792 0.4003; 0.6044 0.3715 0.6623; 0.6645 0.4023 0.9171; 0.6469 0.6305 0.1329; 0.6097 0.6362 0.3844; 0.6452 0.6334 0.6456; 0.5934 0.6460 0.8855; 0.5965 0.8844 0.1547; 0.6627 0.8895 0.4087; 0.5786 0.8769 0.6630; 0.6624 0.8992 0.9125; 0.8877 0.1292 0.1431; 0.8544 0.1151 0.3924; 0.8993 0.1193 0.6387; 0.8542 0.1248 0.8840; 0.8379 0.3706 0.1536; 0.9158 0.3579 0.4120; 0.8467 0.3652 0.6563; 0.9124 0.3632 0.9052; 0.8985 0.6261 0.1367; 0.8555 0.6129 0.3883; 0.8961 0.6175 0.6374; 0.8483 0.6170 0.8905; 0.8458 0.8695 0.1559; 0.9136 0.8586 0.4093; 0.8326 0.8615 0.6534; 0.9015 0.8603 0.8970"}}, "notes_on_the_results": {"doubts": ["In LDA the band with the layers changing roles settled on another way than in r²SCAN+rVV10, so its top (34.1 meV per formula unit) isn't counted as this route's barrier.", "In r²SCAN+rVV10 the band with the layers changing roles turns sharply at its highest image, which thus wasn't climbing when the band ended. So that barrier is only that image's height, and may be no saddle's."]}, "run_times": ["tighter r²SCAN+rVV10 relaxations of the phases in our DFT code, 12 runs (96 atoms): 46 to 129 s each on 8 vCPUs (AMD EPYC, Intel Xeon).", "one route's r²SCAN+rVV10 relaxations and elastic bands in our DFT code, with starts and steps from PET-MAD, 5 runs (96 atoms): 435 to 1,076 s each on 8 vCPUs (AMD EPYC, Intel Xeon).", "a search for paths with PET-MAD, and its r²SCAN+rVV10 saddles in our DFT code, 2 runs (96 atoms): 847 to 1,330 s each on 16 vCPUs (AMD EPYC).", "r²SCAN+rVV10 single points in our DFT code, with a search for lower electronic states and Bader charges (96 atoms): 1,232 s on 8 vCPUs (AMD EPYC).", "the phases, bands and saddle relaxed again in r²SCAN, in our DFT code, with steps from PET-MAD (96 atoms): 1,352 s on 8 vCPUs (AMD EPYC).", "tighter r²SCAN relaxations of the phases in our DFT code (96 atoms): 245 s on 8 vCPUs (AMD EPYC 9755).", "r²SCAN single points in our DFT code, with a search for lower electronic states (96 atoms): 753 s on 8 vCPUs (AMD EPYC 9755).", "the phases, bands and saddle relaxed again in PBEsol, in our DFT code, with steps from PET-MAD (96 atoms): 1,042 s on 8 vCPUs (AMD EPYC).", "tighter PBEsol relaxations of the phases in our DFT code (96 atoms): 217 s on 8 vCPUs (AMD EPYC 9755).", "PBEsol single points in our DFT code, with a search for lower electronic states (96 atoms): 174 s on 8 vCPUs (AMD EPYC 9755).", "the phases, bands and saddle relaxed again in LDA, in our DFT code, with steps from PET-MAD (96 atoms): 1,859 s on 8 vCPUs (AMD EPYC).", "tighter LDA relaxations of the phases in our DFT code (96 atoms): 156 s on 8 vCPUs (AMD EPYC 9755).", "LDA single points in our DFT code, with a search for lower electronic states (96 atoms): 171 s on 8 vCPUs (AMD EPYC 9755).", "HSE06 single points in our DFT code, with a search for lower electronic states, 2 runs (96 atoms): 63 to 78 s each on one H100.", "r²SCAN+rVV10 single points in our DFT code, with a search for lower electronic states and Berry phases (96 atoms): 1,737 s on 8 vCPUs (AMD EPYC).", "r²SCAN single points in our DFT code, with a search for lower electronic states and Berry phases (96 atoms): 2,840 s on 8 vCPUs (AMD EPYC 9755).", "PBEsol single points in our DFT code, with a search for lower electronic states and Berry phases (96 atoms): 702 s on 8 vCPUs (AMD EPYC 9755).", "LDA single points in our DFT code, with a search for lower electronic states and Berry phases (96 atoms): 719 s on 8 vCPUs (AMD EPYC 9755).", "r²SCAN+rVV10 single points in our DFT code, with a search for lower electronic states, 3 runs (96 atoms): 63 to 155 s each on 16 vCPUs (AMD EPYC)."]}